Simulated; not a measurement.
{"formula": "Sc2Pd3Ga2", "space_group": "C2/m", "property": "plasma frequency and Fermi velocity", "method": {"name": "r²SCAN", "program": "The DFT code and BoltzTraP2 26.3.1", "known_error": "In our tests on 28 metals, its plasma frequencies missed the measured ones by 13% in the median and were mostly too high, most of all in the magnets Fe and FeSn, at 1.7 and 2.6 times the measured."}, "notes": ["BoltzTraP2 interpolated the bands from 518 irreducible k-points. The sums over the Fermi surface are at 300 K, without spin–orbit coupling. The plasma frequency is Drude's, unscreened. All electrons are taken to have one mean free path λ, which isn't calculated. Correlations that make electrons heavier are left out."], "values": {"plasma_frequency_eV": 3.9, "rms_fermi_velocity_1e5_m_per_s": 4.45, "resistivity_times_mean_free_path_1e-16_ohm_m2": 15.8, "lowest_plasma_frequency_eV": 3.6, "highest_plasma_frequency_eV": 4.11, "resistivity_times_mean_free_path_along_best_axis_1e-16_ohm_m2": 14.9, "resistivity_times_mean_free_path_along_worst_axis_1e-16_ohm_m2": 17.6}, "structure": {"cell": {"a": 9.056, "b": 4.296, "c": 6.369, "beta": 104.82}, "sites": [["Sc", "4i", 0.3669, 0, 0.201], ["Pd", "2a", 0, 0, 0], ["Pd", "4i", 0.3245, 0, 0.7594], ["Ga", "4i", 0.1093, 0, 0.4142]], "relaxed_in": "r²SCAN", "starting_structure": "a calculated one from the Alexandria database"}, "ground_state": {"method": "r²SCAN", "program": "dft", "energy_above_hull_meV_per_atom": 77, "magnetic_order": "none"}, "notes_on_the_results": {"notes": ["The plasma frequency is 4.11 eV along b, 3.98 at 18° from [10−1] and 3.60 at 2° from [101], with a root mean square of 3.90. On their own k-mesh, these sums have 0.50 states per eV and atom at the Fermi level.", "The resistivity times λ is 14.9 × 10⁻¹⁶ Ω m² along b, 15.1 at 11° from [10−1] and 17.6 at 9° from [101], with a harmonic mean of 15.8."]}, "run_times": {"this_property": ["r²SCAN single point with band energies, 3 runs (7 atoms, 400 k-points): from 12 s (bands at 181 k-points) to 15 s (bands at 518 k-points) on 16 vCPUs (AMD EPYC), summing to 41 s.", "BoltzTraP2, band interpolation and Boltzmann transport, 2 runs (7 atoms, 5 bands): 7 s (181 irreducible k-points) and 7 s (518 irreducible k-points) on 4 vCPUs (Intel Xeon).", "Together these used 12 vCPU-minutes."]}}